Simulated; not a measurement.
{"formula": "PtAsP", "space_group": "P2_13", "property": "relaxed structure and formation energy", "method": {"name": "r²SCAN", "program": "dft", "known_error": "On compounds other than oxides and halides in our tests, it missed measured formation enthalpies by 0.06 eV per atom and volumes by 1.6% on average. Its competing phases and elements may have used any of our builds. Put on one zero, their energies agreed within 0.13 meV per atom in nine of ten, but about one magnetic run in fifty ended in another state."}, "notes": ["A learned potential took the relaxation's first steps, and DFT finished it. No distortion of lower symmetry was looked for, except any that an order of spins or orbitals brings, so the crystal may be unstable against one.", "The values with spin–orbit coupling rest on a further run, with no atom moved. All the others leave it out.", "The hull is built from a list of measured and predicted phases of these elements, in the same method. Most of those were relaxed by a learned potential and then loosely by DFT, which in a few left the potential's cell as it was.", "In our tests the cohesive energies of 22 transition metals missed by 0.4 eV per atom on average, and a compound carries its elements' errors in proportion.", "The formation energy is relative to fcc Pt, black As (not its usual form) and black P (measured enthalpies usually start from red P or else from white P, which lies higher).", "Our list of phases has no other structure of this formula, so none was compared.", "The relaxed crystal is itself among the listed phases, one from the Materials Project."], "values": {"formation_energy_eV_per_atom": -0.676, "energy_above_hull_meV_per_atom": 17, "cohesive_energy_eV_per_atom": 4.65, "band_gap_eV": 0.81, "gap_is_direct": false, "least_direct_gap_eV": 1.45, "density_g_per_cm3": 9.9, "volume_Å3_per_atom": 16.82, "magnetic_order": "none", "formation_energy_with_spin_orbit_eV_per_atom": -0.673, "band_gap_with_spin_orbit_eV": 0.79, "least_direct_gap_with_spin_orbit_eV": 1.45, "dimensions_of_bonding": 3, "is_polar": false, "nearest_neighbours_Å": {"As–P": 2.3, "Pt–P": 2.41}, "neighbours": {"Pt": "3 P at 2.41 Å and 3 As at 2.50 Å [PtP₃As₃ octahedron, angles 86 to 97°]", "As": "1 P at 2.30 Å and 3 Pt at 2.50 Å", "P": "1 As at 2.30 Å and 3 Pt at 2.41 Å"}, "lowest_mixture_of_other_formulas": [{"formula": "PtAs2", "space_group": "Pa-3", "share_of_atoms": 0.5, "formation_energy_eV_per_atom": -0.592, "structure_is_from": "the Materials Project"}, {"formula": "PtP2", "space_group": "Pa-3", "share_of_atoms": 0.5, "formation_energy_eV_per_atom": -0.794, "structure_is_from": "the Materials Project"}], "energy_above_that_mixture_meV_per_atom": 17}, "structure": {"cell": {"a": 5.866}, "sites": [["Pt", "4a", 0.2591, 0.2591, 0.2591], ["As", "4a", 0.636, 0.636, 0.636], ["P", "4a", 0.8628, 0.8628, 0.8628]], "relaxed_in": "r²SCAN", "before_relaxation": {"source": "a calculated one from the Materials Project", "space_group": "P2_13", "cell": {"a": 5.911}, "sites": [["Pt", "4a", 0.2591, 0.2591, 0.2591], ["As", "4a", 0.6371, 0.6371, 0.6371], ["P", "4a", 0.8646, 0.8646, 0.8646]]}}, "notes_on_the_results": {"notes": ["Through its 3 P, Pt shares corners with 6 Pt (Pt–P–Pt 116°). That count leaves out As.", "No moments survive from a start with parallel spins.", "The band gap is indirect, from a point near k = (0.39, 0.37, 0) to R. The least direct gap lies at a point near k = (0.37, 0.33, 0.07). Here k is in the reciprocal axes of the conventional cell.", "At its size, the gap in r²SCAN is typically 20 to 40% too narrow, by our tests, and can be under half the real one."]}, "run_times": {"relaxation_and_ground_state": ["r²SCAN single point, 4 runs (12 atoms): from 8 s (54 k-points) to 17 s (250 k-points) on 4 vCPUs (AMD EPYC), summing to 55 s.", "r²SCAN relaxation (12 atoms, 5×5×5 k-mesh, 5 steps): 14 s on 4 vCPUs (AMD EPYC).", "r²SCAN single point with band energies, 3 runs (12 atoms, 108 k-points): from 22 s (bands at 45 k-points) to 31 s (bands at 76 k-points) on 4 vCPUs (AMD EPYC), summing to 80 s.", "r²SCAN+SOC single point with band energies, 2 runs (12 atoms, 54 k-points, bands at 11 k-points): 11 to 12 s each on 16 vCPUs (AMD EPYC).", "Together these used 16 vCPU-minutes."]}}